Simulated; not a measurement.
{"formula": "TmFe2O4", "space_group": "R-3m", "property": "relaxed structure and formation energy", "method": {"name": "r²SCAN", "program": "our DFT code", "known_error": "On compounds of trivalent lanthanides with 4f in the core in our tests, it missed measured volumes by 1.5% and five formation enthalpies by 0.1 eV per atom on average. Its competing phases and elements may have used any of our builds. Put on one zero, their energies agreed within 0.13 meV per atom in nine of ten, but about one magnetic run in fifty ended in another state."}, "notes": ["A learned potential took the relaxation's first steps, and DFT finished it. No distortion of lower symmetry was looked for, except any that an order of spins or orbitals brings, so the crystal may be unstable against one.", "The hull is built from a list of measured and predicted phases of these elements, in the same method. Most of those were relaxed by a learned potential and then loosely by DFT, which in a few left the potential's cell as it was.", "A label such as O1 counts that element's sites, in the structure's order.", "Tm is calculated as trivalent, with its 4f electrons held in the core, so their moment and levels are left out. Its PAW file is pslibrary's, regenerated with an added f projector that was set by agreement with VASP.", "Holding 4f in the core leaves false steps in formation energy from one lanthanide to the next. In our tests against measurement, and relative to La₂O₃, the sesquioxides in plain r²SCAN are bound too weakly by 0.4 eV for each Pr, 0.25 for Nd and 0.1 for Sm, and too strongly by up to 0.1 for Tb to Er and 0.2 for Tm. Gd's and Lu's, with 4f in the valence, are 0.15 and 0.2 too weak on that scale. The steps are smaller in alloys. The energy above the hull mostly cancels these steps. A frozen 4f shell overstates the lanthanides' contraction.", "Without a U, r²SCAN can turn an insulating oxide or halide with moments into a metal.", "r²SCAN can give a metal moments that are too large, or that the real one lacks, and can choose the wrong order.", "r²SCAN puts the magnetic metals Cr, Fe and Co too low in energy beside many of their compounds, so this crystal's energy above the hull may be too high."], "caution": "Some of these results are doubtful; see the notes after them.", "values": {"formation_energy_eV_per_atom": -2.413, "energy_above_hull_meV_per_atom": 46, "band_gap_eV": 0.0, "states_at_fermi_level_per_eV_per_atom": 0.15, "unenhanced_sommerfeld_coefficient_mJ_per_K2_per_mol_of_atoms": 0.34, "density_g_per_cm3": 6.79, "volume_Å3_per_atom": 12.05, "magnetic_order_without_4f_moments": "antiferromagnetic", "kind_of_order_is_decided_in_this_method": false, "net_moment_without_4f_moments_μB_per_formula_unit": 0.0, "dimensions_of_bonding": 3, "is_polar": false, "nearest_neighbours_Å": {"Fe–O": 1.96, "Tm–O": 2.23}, "neighbours": {"Tm": "6 O at 2.23 Å [TmO₆ octahedron, angles 80 to 100°]", "Fe": "5 O (1 at 1.96, 3 at 1.99 and 1 at 2.12 Å) [FeO₅ trigonal bipyramid]", "O1": "4 Fe (3 at 1.99 and 1 at 2.12 Å)", "O2": "1 Fe at 1.96 Å and 3 Tm at 2.23 Å"}, "shortest_distances_of_other_pairs_Å": {"Fe–Fe": 3.02, "Tm–Tm": 3.43, "Tm–Fe": 3.59}, "lowest_mixture_of_other_formulas": [{"formula": "TmFeO3", "space_group": "P6_3cm", "share_of_atoms": 0.714, "formation_energy_eV_per_atom": -2.87, "structure_is_from": "the Materials Project"}, {"formula": "Fe3O4", "space_group": "Fd-3m", "share_of_atoms": 0.25, "formation_energy_eV_per_atom": -1.639, "structure_is_from": "the Materials Project"}, {"formula": "Fe", "share_of_atoms": 0.036}], "energy_above_that_mixture_meV_per_atom": 46}, "structure": {"cell": {"a": 3.434, "c": 24.776}, "sites": [["Tm", "3a", 0, 0, 0], ["Fe", "6c", 0, 0, 0.2127], ["O", "6c", 0, 0, 0.1269], ["O", "6c", 0, 0, 0.2918]], "relaxed_in": "r²SCAN", "before_relaxation": {"source": "a calculated one from the Materials Project", "space_group": "R-3m", "cell": {"a": 3.473, "c": 25.402}, "sites": [["Tm", "3a", 0, 0, 0], ["Fe", "6c", 0, 0, 0.214], ["O", "6c", 0, 0, 0.1283], ["O", "6c", 0, 0, 0.2924]]}}, "measured": ["The measured Curie temperature of its Fe atoms is about 240 K, by magnetisation measurements, on a polycrystal (Kim and Lee, Journal of Magnetics, 2010)."], "notes_on_the_results": {"notes": ["The states at the Fermi level are averaged over about 0.1 eV. Its bands overlap so little that this average may be what gives it most of them, so they and the Sommerfeld coefficient are only rough.", "Through its 6 O, Tm shares edges with 6 Tm, and corners with 6 Fe. Through its 5 O, Fe shares edges with 3 Fe, and corners with 3 Tm and 6 Fe (Fe–O–Fe 119°).", "The formation energy is relative to hcp Tm (taken without spin, though weak 5d moments would lower that metal by about 25 meV per atom in r²SCAN with 4f frozen), ferromagnetic bcc Fe and O₂ molecules.", "The TmFeO₃ in the mixture lies 2 meV per atom below a measured form, which is in space group Pnma (COD 2107088).", "Another structure of this formula, one built by analogy with a form of YFe₂O₄, in space group C2/m, lies 1 meV per atom below the crystal, which counts as a tie, and has nearly the same volume.", "The relaxed crystal is itself among the listed phases, one from the Materials Project, and the Materials Project or the COD lists a sample in its space group.", "The magnetic order is undecided, since the states that were compared may fill their orbitals differently.", "In its magnetic order, a distortion strains the crystal by up to 0.8% and shifts atoms by up to 0.08 Å, which is averaged out in the structure that is given.", "It has no gap, as the valence and conduction bands overlap, by at least 0.11 eV."]}, "run_times": {"relaxation_and_ground_state": ["The learned potential PET-OMat, first guess at the structure, which DFT may not use (7 atoms): 8 s on 4 vCPUs (AMD EPYC).", "Our DFT code, r²SCAN single point, 7 runs: from 6 s (7 atoms, 432 k-points, light settings) to 27 s (7 atoms, 1,058 k-points, spin-polarised) on 4 vCPUs (Intel Xeon), summing to 87 s.", "Our DFT code, r²SCAN single point, 10 runs (spin-polarised): from 5 s (14 atoms, 196 k-points, light settings) to 91 s (28 atoms, 392 k-points) on 16 vCPUs, summing to 4.2 min.", "Our DFT code, r²SCAN relaxation, 4 runs (spin-polarised): from 11 s (7 atoms, 512 k-points, 6 steps) to 42 s (14 atoms, 240 k-points, 6 steps) on 16 vCPUs (Intel Xeon), summing to 1.9 min.", "Our DFT code, r²SCAN single point, 2 runs (spin-polarised, light settings): 26 s (14 atoms, 196 k-points) and 52 s (7 atoms, 432 k-points) on 4 vCPUs (Intel Xeon).", "Our DFT code, r²SCAN single point with band energies, 2 runs (14 atoms, 784 k-points, spin-polarised): 31 s (bands at 35 k-points) and 55 s (bands at 362 k-points) on 16 vCPUs (Intel Xeon).", "Together these used 2.2 vCPU-hours."]}}